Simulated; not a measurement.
{"formula": "Sr2Au3In4Sn", "space_group": "P-4m2", "property": "orbital make-up of the electronic states", "method": {"name": "r²SCAN, with Löwdin's projections of the states", "program": "our DFT code", "known_error": "In our tests on 61 crystals, our DFT code and VASP agreed within 0.05 eV on a centre and 1 point on a share nine times in ten, but another choice of orbitals often changes a share by 10 to 60% of itself, and typically moves a centre by 0.1 eV, or by 0.3 for an early metal's d and 0.7 for a metal's p."}, "notes": ["Our DFT code projects the states on free atoms' orbitals, made orthogonal by Löwdin's method, and our own script averages over energy, so counts and shares are approximate.", "A shell's centre is the mean energy of the middle 80% of its filled states, over all its element's atoms, and its marks are the means around their 10% and 90% points. Its count includes its share of the bonds, so a formally empty shell has one too.", "Energies are from the Fermi level, and states are counted down to −12 eV, or −17 for In 5s, In 5p, Sn 5s and Sn 5p. A shell may have gaps between its marks, so its centre is a mean and needn't be a level. Weight in a distant band can pull a mark far out, and the centre too.", "Densities of states are of both spins, and are converged to about 5%, except beside narrow peaks and in dips. Those at the Fermi level are averaged over about 0.1 eV, so beside a steep edge they take in its tail.", "The rest of the states lies in shells that aren't named, such as most elements' outer s, or in no orbital, as between the atoms. Most metals' empty p shells aren't projected on, so their neighbours' counts and shares take in part of that weight.", "The empty d shell of Sr is projected on for the shares, and not for the counts.", "The d shell of Sr is wide enough to take in part of the neighbours' states, so its weight at the Fermi level can be too high.", "These states are calculated without spin–orbit coupling, which would split Au 5d, In 5p and Sn 5p."], "values": {"filled_shells": {"Au 5d": {"electrons_per_atom": 9.7, "centre_eV": -4.79, "lower_mark_eV": -5.6, "upper_mark_eV": -3.8}, "In 5s": {"electrons_per_atom": 1.3, "centre_eV": -5.62, "lower_mark_eV": -8.7, "upper_mark_eV": -1.5}, "In 5p": {"electrons_per_atom": 2.4, "centre_eV": -2.85, "lower_mark_eV": -6.9, "upper_mark_eV": -0.4}, "Sn 5s": {"electrons_per_atom": 1.4, "centre_eV": -7.49, "lower_mark_eV": -9.7, "upper_mark_eV": -2.5}, "Sn 5p": {"electrons_per_atom": 2.8, "centre_eV": -3.31, "lower_mark_eV": -7.1, "upper_mark_eV": -0.7}}, "states_at_the_fermi_level_per_eV_per_atom": 0.39, "mean_states_per_eV_per_atom_in_ranges_from_the_fermi_level": {"−1.5 to 0 eV": 0.41, "−0.3 to 0 eV": 0.41, "0 to 0.3 eV": 0.39, "0 to 1.5 eV": 0.31}, "shares_at_the_fermi_level_percent": {"In 5p": 47, "Sr 4d": 21, "Sn 5p": 8, "Au 5d": 6, "In 5s": 5, "Sn 5s": 2, "the rest": 12}, "states_at_the_fermi_level_per_eV_per_atom_of_its_element": {"Sr 4d": 0.41, "Au 5d": 0.082, "In 5s": 0.053, "In 5p": 0.46, "Sn 5s": 0.069, "Sn 5p": 0.3}}, "structure": {"cell": {"a": 4.641, "c": 11.938}, "sites": [["Sr", "2g", 0, 0.5, 0.2553], ["Au", "1a", 0, 0, 0], ["Au", "2g", 0, 0.5, 0.6322], ["In", "1c", 0.5, 0.5, 0.5], ["In", "1d", 0, 0, 0.5], ["In", "2g", 0, 0.5, 0.8573], ["Sn", "1b", 0.5, 0.5, 0]], "relaxed_in": "r²SCAN", "starting_structure": "a calculated one from the Alexandria database"}, "ground_state": {"method": "r²SCAN", "program": "our DFT code", "energy_above_hull_meV_per_atom": 36, "magnetic_order": "none"}, "notes_on_the_results": {"notes": ["Within 1.5 eV of the Fermi level the density of states, per eV and atom and averaged over about 0.1 eV, is highest (0.50) at −0.50 eV. Within 1.5 eV of the Fermi level it is lowest (0.20) at the upper end of that range."]}, "run_times": {"this_property": ["Our DFT code, r²SCAN single point with density of states, 2 runs (10 atoms, 192 k-points, 1,176-point k-mesh for the density of states): 38 to 50 s each on 16 vCPUs (AMD EPYC).", "Of these, the runs added for the analysis of the shells (methods run: r²SCAN) used 13 vCPU-minutes.", "Of these, the runs added for the analysis of the Fermi level (methods run: r²SCAN) used 10 vCPU-minutes.", "A calculation may also rest on runs that weren't added for it."]}}